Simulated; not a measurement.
{"film": "amorphous In–Ga–Zn oxide (In:Ga:Zn = 2:1:2)", "defect": "none", "method": "Plane-wave PAW DFT in VASP 6.6.1, with the potentials In_d, Ga_d_GW, Zn, O and H, at 450 eV, in a periodic amorphous cell of about 72 metal atoms, made self-consistent at the one k-point (¼, ¼, ¼). Each run begins with a rough one in PBEsol, which in a charged cell gives a BRMIX warning, as it starts from neutral atoms. Every run is a single point at a structure that r²SCAN relaxed in our DFT code, in a cell that a learned potential had quenched. r²SCAN and LAK are meta-GGAs, and HSE06 is a screened hybrid. A quadrupole coupling, as NMR sees it, is C_Q = eQV_zz/h, where V_zz is the largest principal value in size of the electric field gradient at the nucleus, with the atoms at rest and no spin. η is that tensor's asymmetry, from 0 to 1, and near 1 the sign of C_Q means little. Q is 2.85783 for ²H, −25.58 for ¹⁷O, 772 for ¹¹⁵In, 107 for ⁷¹Ga and 122 for ⁶⁷Zn, in mb (Pyykkö, Mol. Phys. 116, 1328, 2018), the last good to 8%. The cores are frozen, so their polarisation is left out. Semicore r²SCAN frees the s and p shells under the metals' d shells, with their _sv_GW potentials at 520 eV. In, Ga and Zn count as bonded to O within 2.65, 2.35 and 2.5 Å, and to H within 2.45, 2.2 and 2.25, and H to O within 1.3.", "film's_making": "The film is modelled by 7 cubic, periodic and stoichiometric cells of 161 atoms, with no surface and no hydrogen of their own. A learned potential cooled each from a melt, at 10 K/ps from 1,900 to 700 K, at no pressure. 1 more of this film's cells was dropped for beginning to crystallise. r²SCAN relaxed the cells to zero pressure, though a cube keeps a shear stress of about 1 GPa, and aged them: it put a vacancy (neutral, and +2) or a proton at each O, or a hydride beside each metal atom, relaxed, undid that and relaxed again, and kept any form that was over 0.04 eV lower with no O–O or metal–metal bond. A wider search can still find lower ones. A sputtered or ALD film isn't made so, and its structure may differ.", "known_errors": "Against PySCF's r²SCAN with all electrons in 11 small molecules, the gradients at In, Ga and Zn were on average 10 to 12% too small with the usual potentials, and 2 to 4% with semicore ones, which free the next s and p shells. With either they were about 4% too small at O, and 3% too large at H. In four cells of amorphous InGaZnO₄, semicore potentials raised In's by 10%, Ga's by 9% and Zn's by 4%. No value here is corrected for that. In five defects' cells with the usual potentials, a cutoff of 600 eV or four k-points moved an element's in r²SCAN by under 1% on average. No larger cell was tried, and no second code has repeated a film.", "lab_check": "Against seven measured couplings of Zn, Ga and O in crystalline oxides and hydroxides, r²SCAN's median miss was 20%, which misses our bar of 15%, LAK's 20% and HSE06's 18%. r²SCAN's were 20 to 26% too small at three Ga, 43% at the one Zn, and up to 17% too large at three O. With semicore potentials, which we tried afterwards, its median miss was 18%. We found none at In or H, or in a film.", "series": "Quadrupole couplings: perfect cells of amorphous In–Ga–Zn oxide (In:Ga:Zn = 2:1:2)", "cell": {"name": "cell 4", "atoms": "In28 Ga14 Zn28 O91", "side_Å": 12.72, "film's_density_g/cm³": 6.03}, "¹¹⁵In": {"columns": "the atom (and its neighbours), its shortest and longest bonds in Å, C_Q in MHz in r²SCAN, LAK, HSE06 and semicore r²SCAN, and η in r²SCAN", "rows": ["0 (5 O) 2.05 2.27 251 248 267 279 0.85", "1 (6 O) 2.10 2.36 -214 -212 -225 -230 0.24", "2 (5 O) 2.04 2.37 -126 -124 -134 -143 0.30", "3 (6 O) 2.11 2.26 -54 -52 -57 -61 0.61", "4 (6 O) 2.09 2.52 337 333 354 361 0.74", "5 (6 O) 2.12 2.37 252 249 267 285 0.75", "6 (5 O) 2.06 2.23 85 83 90 94 0.45", "7 (6 O) 2.10 2.35 177 176 184 182 0.44", "8 (6 O) 2.01 2.48 -370 -369 -392 -389 0.44", "9 (6 O) 2.11 2.34 189 188 197 205 0.23", "10 (6 O) 2.14 2.37 155 153 161 172 0.57", "11 (6 O) 2.10 2.29 -112 -112 -119 -127 0.60", "12 (5 O) 2.09 2.15 195 193 202 211 0.30", "13 (5 O) 2.09 2.31 168 166 181 194 0.46", "14 (5 O) 2.03 2.23 -159 -159 -169 -176 0.37", "15 (5 O) 2.02 2.26 220 217 231 235 0.26", "16 (6 O) 2.11 2.35 75 73 80 81 0.91", "17 (5 O) 2.07 2.13 207 205 217 239 0.17", "18 (5 O) 2.11 2.38 -210 -207 -223 -231 0.72", "19 (5 O) 2.06 2.34 -190 -188 -202 -215 0.44", "20 (5 O) 2.03 2.28 -369 -367 -392 -396 0.60", "21 (6 O) 2.14 2.27 115 115 120 129 0.64", "22 (4 O) 2.03 2.08 -170 -169 -182 -199 0.71", "23 (5 O) 2.04 2.40 257 254 273 275 0.53", "24 (5 O) 2.07 2.20 -137 -135 -148 -156 0.21", "25 (5 O) 2.06 2.28 243 240 255 270 0.63", "26 (6 O) 2.11 2.28 147 145 154 155 0.74", "27 (6 O) 2.07 2.64 156 153 162 174 0.66"], "mean_size_of_C_Q_MHz": {"all": {"r²SCAN": 191, "LAK": 189, "HSE06": 201, "semicore r²SCAN": 209}, "the 14 with 5 O": {"r²SCAN": 201, "LAK": 199, "HSE06": 213, "semicore r²SCAN": 222}, "the 13 with 6 O": {"r²SCAN": 181, "LAK": 179, "HSE06": 190, "semicore r²SCAN": 196}}}, "⁷¹Ga": {"columns": "the atom (and its neighbours), its shortest and longest bonds in Å, C_Q in MHz in r²SCAN, LAK, HSE06 and semicore r²SCAN, and η in r²SCAN", "rows": ["28 (4 O) 1.80 1.88 -14.9 -14.9 -15.8 -16.6 0.71", "29 (4 O) 1.78 1.86 -15.6 -15.7 -16.3 -17.1 0.86", "30 (4 O) 1.79 1.89 14.0 14.0 14.7 15.6 0.78", "31 (4 O) 1.79 1.87 -13.3 -13.3 -13.8 -14.4 0.40", "32 (5 O) 1.84 2.28 -22.0 -22.1 -23.0 -23.7 0.83", "33 (4 O) 1.81 1.95 21.4 21.5 22.5 23.0 0.37", "34 (4 O) 1.79 1.87 -21.2 -21.2 -22.4 -23.5 0.02", "35 (5 O) 1.90 1.99 -8.0 7.9 -8.3 8.8 0.97", "36 (4 O) 1.83 1.92 12.4 12.5 13.0 13.7 0.78", "37 (4 O) 1.81 1.89 -7.9 -7.9 -8.3 -8.7 0.58", "38 (4 O) 1.84 1.88 24.1 24.1 24.9 26.6 0.43", "39 (6 O) 1.89 2.10 14.2 14.5 14.7 15.4 0.92", "40 (4 O) 1.82 1.88 -12.4 -12.4 -12.9 -13.4 0.95", "41 (5 O) 1.84 2.09 -20.2 -20.4 -21.1 -22.0 0.13"], "mean_size_of_C_Q_MHz": {"all": {"r²SCAN": 15.8, "LAK": 15.9, "HSE06": 16.5, "semicore r²SCAN": 17.3}, "the 10 with 4 O": {"r²SCAN": 15.7, "LAK": 15.8, "HSE06": 16.5, "semicore r²SCAN": 17.3}, "the 3 with 5 O": {"r²SCAN": 16.7, "LAK": 16.8, "HSE06": 17.5, "semicore r²SCAN": 18.2}}}, "⁶⁷Zn": {"columns": "the atom (and its neighbours), its shortest and longest bonds in Å, C_Q in MHz in r²SCAN, LAK, HSE06 and semicore r²SCAN, and η in r²SCAN", "rows": ["42 (4 O) 1.89 1.99 22.0 22.3 22.5 21.8 0.17", "43 (4 O) 1.85 2.04 -24.6 -24.8 -26.2 -25.1 0.37", "44 (4 O) 1.92 2.05 -14.1 -14.3 -14.5 -16.1 0.68", "45 (4 O) 1.94 2.04 -16.4 -16.5 -17.4 -17.6 0.62", "46 (4 O) 1.87 2.09 29.1 29.3 29.8 29.9 0.76", "47 (4 O) 1.94 2.05 14.3 14.7 14.7 15.1 0.79", "48 (4 O) 1.90 2.08 18.4 18.5 18.8 18.6 0.72", "49 (4 O) 1.90 2.08 -24.9 25.2 -26.2 25.4 0.98", "50 (4 O) 1.93 2.09 -27.1 -27.4 -28.7 -28.2 0.11", "51 (4 O) 1.90 2.06 19.9 20.3 20.5 20.9 0.56", "52 (4 O) 1.87 2.16 26.2 26.6 -27.1 -27.5 0.98", "53 (5 O) 2.00 2.33 -18.6 -19.1 -19.3 -19.9 0.34", "54 (5 O) 1.96 2.49 -19.7 -20.1 -20.8 -21.2 0.47", "55 (4 O) 1.93 2.05 17.1 17.6 17.8 -18.1 0.96", "56 (4 O) 1.94 2.08 -24.8 -25.2 -26.3 -26.9 0.49", "57 (4 O) 1.95 2.12 21.1 21.6 21.7 22.0 0.53", "58 (4 O) 1.95 2.03 -17.7 -17.9 -18.7 -18.6 0.22", "59 (4 O) 1.93 2.06 22.5 23.1 22.9 23.6 0.30", "60 (5 O) 1.95 2.46 -21.2 -21.6 -22.2 -22.2 0.36", "61 (5 O) 1.93 2.29 20.1 20.6 20.4 21.0 0.74", "62 (4 O) 1.90 2.12 22.0 22.4 22.5 22.4 0.35", "63 (4 O) 1.86 2.11 -24.4 -24.6 -25.5 -25.2 0.64", "64 (4 O) 1.93 2.08 22.8 23.2 23.0 25.0 0.90", "65 (4 O) 1.90 2.07 -23.7 -24.0 -25.0 -24.5 0.32", "66 (5 O) 1.90 2.29 15.0 15.3 15.3 16.1 0.84", "67 (4 O) 1.92 2.06 11.9 12.2 12.4 -12.2 0.99", "68 (4 O) 1.90 2.33 30.3 31.1 30.9 31.4 0.30", "69 (6 O) 1.95 2.46 -26.3 -26.8 -27.0 -26.6 0.87"], "mean_size_of_C_Q_MHz": {"all": {"r²SCAN": 21.3, "LAK": 21.7, "HSE06": 22.1, "semicore r²SCAN": 22.3}, "the 22 with 4 O": {"r²SCAN": 21.6, "LAK": 21.9, "HSE06": 22.4, "semicore r²SCAN": 22.6}, "the 5 with 5 O": {"r²SCAN": 18.9, "LAK": 19.3, "HSE06": 19.6, "semicore r²SCAN": 20.1}}}, "¹⁷O": {"columns": "the atom (and its neighbours), its shortest and longest bonds in Å, C_Q in MHz in r²SCAN, LAK, HSE06 and semicore r²SCAN, and η in r²SCAN", "rows": ["70 (InZn2) 1.86 2.13 -3.37 -3.20 -3.51 -3.36 0.82", "71 (InZn2) 1.87 2.09 4.68 4.35 4.90 4.67 0.50", "72 (In2GaZn) 1.87 2.35 -3.41 -3.29 -3.49 -3.41 0.78", "73 (In3) 2.01 2.15 4.63 4.22 4.93 4.62 0.49", "74 (In2Ga) 1.81 2.10 5.29 4.93 5.53 5.29 0.47", "75 (In2Zn) 1.99 2.14 -5.37 -5.05 -5.72 -5.36 0.93", "76 (In2GaZn) 2.00 2.18 2.80 2.65 2.96 2.79 0.52", "77 (In3Zn) 2.04 2.40 -3.32 -3.06 -3.55 -3.30 0.91", "78 (InZn3) 1.98 2.11 -3.91 -3.66 -4.14 -3.89 0.54", "79 (InZn3) 1.90 2.52 -2.79 -2.63 -2.85 -2.78 0.68", "80 (InGaZn2) 1.88 2.16 1.87 1.76 2.00 1.88 0.83", "81 (In2GaZn) 1.95 2.14 1.30 -1.25 1.37 1.30 0.98", "82 (InGaZn2) 1.85 2.19 2.71 2.67 2.79 2.71 0.86", "83 (GaZn2) 1.80 1.94 4.88 4.51 5.07 4.88 0.93", "84 (In2Zn2) 1.94 2.23 1.65 1.52 1.71 1.63 0.42", "85 (InZn3) 1.95 2.10 -2.04 -1.93 -2.20 -2.02 0.82", "86 (In2Zn2) 1.97 2.29 2.46 2.21 2.64 2.45 0.67", "87 (InGa2) 1.84 2.38 3.07 2.92 3.22 3.09 0.76", "88 (InZn2) 1.90 2.06 3.91 3.61 4.09 3.91 0.69", "89 (InGa2Zn) 1.89 2.46 3.74 3.53 3.91 3.73 0.75", "90 (InZn2) 1.90 2.10 4.16 3.84 4.37 4.14 0.88", "91 (In3) 2.07 2.13 -4.95 -4.70 5.19 4.93 0.99", "92 (In2GaZn) 1.84 2.30 -3.47 -3.33 -3.55 -3.48 0.79", "93 (InZn2) 1.85 2.11 5.26 4.82 5.46 5.26 0.77", "94 (In3) 2.03 2.36 5.00 4.54 5.32 5.00 0.49", "95 (InGaZn2) 1.85 2.15 -2.96 -2.83 -3.11 -2.95 0.08", "96 (In3Ga) 2.05 2.16 -2.64 -2.58 -2.74 -2.62 0.87", "97 (In2GaZn) 2.01 2.26 2.39 2.22 2.56 2.39 0.85", "98 (In3Zn) 1.95 2.64 2.72 2.47 2.94 2.73 0.40", "99 (In2Zn2) 1.97 2.18 -1.83 -1.70 -1.87 -1.82 0.77", "100 (In3Zn) 1.96 2.25 -1.74 -1.66 -1.86 -1.73 0.70", "101 (In3Zn) 2.04 2.33 3.50 3.21 3.72 3.49 0.50", "102 (In2Ga2) 1.96 2.34 2.41 2.30 2.44 2.40 0.85", "103 (InGaZn) 1.86 2.11 4.81 4.49 4.99 4.81 0.71", "104 (In2Zn) 1.90 2.22 5.50 5.10 -5.81 5.49 0.97", "105 (In4) 2.14 2.28 -1.95 -1.75 -2.11 -1.95 0.38", "106 (In2Ga2) 1.89 2.27 -2.58 -2.49 -2.64 -2.58 0.88", "107 (InGaZn2) 1.85 2.20 -2.27 -2.13 -2.45 -2.29 0.58", "108 (In2Ga) 1.79 2.09 5.19 4.80 5.44 5.20 0.52", "109 (In2GaZn) 1.90 2.26 0.88 0.79 1.03 0.90 0.82", "110 (InZn3) 1.95 2.12 4.57 4.39 4.69 4.55 0.27", "111 (In2Zn2) 1.94 2.21 2.29 2.13 2.41 2.29 0.90", "112 (InGaZn2) 1.84 2.33 -3.88 -3.69 -4.10 -3.90 0.56", "113 (GaZn2) 1.84 1.92 5.17 4.77 5.33 5.17 0.44", "114 (In2Zn) 1.96 2.08 5.87 5.47 6.15 5.85 0.58", "115 (In2Zn) 1.96 2.11 4.29 -3.97 -4.57 -4.29 1.00", "116 (InGaZn) 1.82 2.15 6.04 5.64 6.24 6.04 0.18", "117 (In2Zn2) 2.03 2.25 3.27 2.95 3.54 3.28 0.93", "118 (InGaZn2) 1.82 2.33 3.52 3.28 3.70 3.53 0.81", "119 (In2Zn2) 1.94 2.33 3.33 3.16 3.47 3.33 0.18", "120 (In2GaZn) 1.87 2.37 -2.60 -2.51 -2.65 -2.61 0.45", "121 (Ga2Zn) 1.79 1.99 -4.54 -4.35 -4.68 -4.55 0.83", "122 (In3) 2.04 2.11 3.59 3.14 3.91 3.60 0.66", "123 (In2GaZn) 1.98 2.28 3.35 3.19 3.45 3.33 0.51", "124 (Ga2Zn) 1.83 1.95 -4.41 -4.22 -4.58 -4.42 0.62", "125 (In2Ga) 1.99 2.11 5.91 5.52 6.15 5.91 0.28", "126 (In3Zn) 2.03 2.27 -3.11 -2.95 -3.31 -3.08 0.25", "127 (InGaZn2) 1.89 2.19 3.36 3.12 3.57 3.36 0.87", "128 (InZn3) 1.96 2.21 -3.43 -3.30 -3.58 -3.43 0.92", "129 (In2Zn2) 1.95 2.31 3.41 3.27 3.53 3.41 0.43", "130 (InGaZn3) 1.86 2.49 -1.67 -1.61 1.78 -1.68 0.95", "131 (InGaZn2) 1.87 2.26 2.17 2.05 2.21 2.17 0.79", "132 (InGaZn) 1.79 2.12 4.25 3.95 4.44 4.25 0.53", "133 (In3Zn) 2.00 2.39 2.09 1.93 2.20 2.07 0.27", "134 (In2GaZn) 1.90 2.37 -2.76 -2.60 -2.83 -2.76 0.34", "135 (InZn2) 1.87 2.08 4.26 3.95 4.44 4.27 0.28", "136 (In3Zn) 1.93 2.34 -1.33 -1.32 -1.29 -1.32 0.17", "137 (In2GaZn) 1.87 2.24 2.67 2.60 2.80 2.67 0.24", "138 (In2Ga) 1.82 2.13 5.05 4.70 5.28 5.04 0.51", "139 (InGaZn2) 1.87 2.23 -1.43 -1.41 -1.48 -1.45 0.98", "140 (In2GaZn) 1.86 2.35 -1.74 -1.61 -1.84 -1.74 0.64", "141 (In2Ga) 1.82 2.11 4.81 4.47 5.04 4.81 0.22", "142 (InGa2Zn) 1.89 2.48 -1.59 -1.52 -1.65 -1.60 0.93", "143 (GaZn3) 1.86 2.15 3.02 2.88 3.09 3.02 0.41", "144 (In2GaZn) 1.88 2.29 2.33 2.22 2.35 2.33 0.67", "145 (In3Ga) 2.14 2.28 3.03 2.82 3.24 3.03 0.32", "146 (InGaZn) 1.82 2.09 4.74 4.34 4.96 4.74 0.30", "147 (InGaZn2) 1.97 2.12 2.19 2.08 2.27 2.18 0.52", "148 (In2Zn2) 2.00 2.23 4.45 4.15 4.69 4.44 0.29", "149 (Ga2Zn2) 1.84 2.29 3.09 2.86 3.26 3.10 0.56", "150 (Zn3) 1.93 1.97 3.79 3.51 3.93 3.78 0.52", "151 (InGaZn2) 1.87 2.15 -1.54 -1.43 -1.65 -1.53 0.55", "152 (In3Zn) 1.92 2.27 1.33 1.26 1.35 1.31 0.46", "153 (InGaZn2) 1.95 2.16 1.67 1.63 -1.69 1.66 0.98", "154 (In3Zn) 2.07 2.18 1.64 1.47 1.83 1.64 0.78", "155 (InGaZn) 1.83 2.28 4.58 4.25 4.81 4.59 0.11", "156 (In3Zn) 2.10 2.28 3.75 3.56 3.90 3.76 0.60", "157 (InGa2) 1.78 2.15 4.41 4.05 4.66 4.42 0.66", "158 (In2GaZn) 1.88 2.37 2.37 2.25 2.42 2.36 0.85", "159 (In2Ga) 1.81 2.13 5.33 4.91 5.59 5.34 0.78", "160 (InGaZn) 1.86 2.18 4.63 4.35 4.83 4.63 0.62"], "mean_size_of_C_Q_MHz": {"all": {"r²SCAN": 3.37, "LAK": 3.16, "HSE06": 3.53, "semicore r²SCAN": 3.37}, "the 33 with 3 metals": {"r²SCAN": 4.72, "LAK": 4.38, "HSE06": 4.94, "semicore r²SCAN": 4.72}, "the 57 with 4 metals": {"r²SCAN": 2.63, "LAK": 2.48, "HSE06": 2.75, "semicore r²SCAN": 2.62}}}, "run_times": ["r²SCAN ground state, with core levels and field gradients, in VASP (161 atoms): 863 s on 16 vCPUs (Intel Xeon).", "LAK ground state, with core levels and field gradients, in VASP (161 atoms): 782 s on 16 vCPUs (AMD EPYC).", "HSE06 ground state, with core levels and field gradients, in VASP (161 atoms): 3,295 s on 16 vCPUs (AMD EPYC).", "semicore r²SCAN ground state, with core levels and field gradients, in VASP (161 atoms): 2,813 s on 16 vCPUs (AMD EPYC)."]}